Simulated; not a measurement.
{"formula": "CsCuMn2Cl8", "space_group": "P-3", "property": "band gap", "method": {"name": "HSE06, without phonons or spin–orbit coupling", "program": "dft", "known_error": "In our tests on 44 magnetic insulators of 3d metals, HSE06 missed the measured gap, mostly an edge of absorption, by 0.7 eV on average, and was usually too wide."}, "notes": ["The least direct gap is taken within one spin.", "HSE06's band edges were sought on its k-mesh, at points where the ground state's bands lie at or near their edges, and where its own levels pointed to a narrower gap. So a place that symmetry doesn't fix is usually taken from those bands, and is only rough.", "HSE06 can hold up moments and open a false gap in a compound that is really a metal, as many with one d electron or a mixed valence are.", "Coordinates of k are in the reciprocal axes of the conventional cell.", "The remaining notes are on the crystal's structure and ground state.", "r²SCAN binds monovalent Cu in halides too weakly against divalent Cu and the metal, by 0.3 to 0.5 eV for each Cu atom in our tests against measurement. So it makes the real CuCl, CuBr and CuI unstable, and halides with less Cu too stable.", "r²SCAN+U+rVV10 can choose the wrong magnetic order, or give one to a crystal that really has none."], "structure": {"cell": {"a": 6.274, "c": 8.903}, "sites": [["Cs", "1a", 0, 0, 0], ["Cu", "1b", 0, 0, 0.5], ["Mn", "2d", "1/3", "2/3", 0.279], ["Cl", "2d", "1/3", "2/3", 0.0223], ["Cl", "6g", -0.022, 0.2951, 0.3453]], "relaxed_in": "r²SCAN+U+rVV10 (U = 1.7 eV on Mn)", "starting_structure": "a calculated one from the Alexandria database"}, "values": {"band_gap_eV": 0.82, "gap_type": "indirect", "valence_top_at": "Γ", "conduction_bottom_at": "near k = (0.11, 0.31, 0.38)", "least_direct_gap_eV": 0.93, "least_direct_gap_at": "L", "sizes_of_the_largest_moments_within_atomic_spheres_μB": {"Mn": 4.2, "Cu": 0.76, "Cl": 0.1}}, "ground_state": {"method": "r²SCAN+U+rVV10", "program": "dft", "energy_above_hull_meV_per_atom": 83, "band_gap_eV": 0.29, "magnetic_order": "ferrimagnetic"}, "notes_on_the_results": {"notes": ["Both edges belong to the majority spin."]}, "run_times": {"this_property": ["HSE06 single point with band energies, 3 runs (12 atoms, 24 k-points, spin-polarised): from 33 s (bands at 4 k-points) to 76 s (bands at 7 k-points) on 16 vCPUs, summing to 2.9 min.", "PBEsol+U single point, 6 runs (12 atoms, 9 k-points, spin-polarised): 6 to 20 s each on 4 vCPUs (Intel Xeon), summing to 67 s.", "PBEsol+U search for the lowest filling of the orbitals (12 atoms, 9 k-points, spin-polarised, light settings): 8 s on 4 vCPUs (Intel Xeon).", "Together these used 51 vCPU-minutes."]}}